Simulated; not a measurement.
{"formula": "Al2BiP", "space_group": "I-42d", "property": "electric field gradients and quadrupole couplings", "method": {"name": "r²SCAN+rVV10", "program": "dft", "known_error": "In our tests on 74 crystals, 83 quadrupole couplings of various elements lay typically 10% from the measured ones, and within 25% four times in five, though small ones can be far off."}, "notes": ["The gradients are for atoms at rest. Vzz is the tensor's principal value of largest size. A coupling is the size of eQVzz/h, for the isotope's tabulated quadrupole moment Q (Stone, IAEA, INDC(NDS)-0833, 2021, and for Bi arXiv:2503.19488). The gradients are calculated with harder PAW data than usual, which can change the gradients at elements other than Bi by about a tenth.", "Spin–orbit coupling is left out, which can move the gradients at and beside Bi. In our tests it moved some heavy elements' by next to nothing, and Bi's in Bi₂Se₃ by over half.", "The remaining notes are on the crystal's structure and ground state.", "Without spin–orbit coupling, the gap in r²SCAN+rVV10 of a compound of Pb, Bi or Po can be far wider than the real one, as it is in PbTe and Bi₂Te₃.", "With spin–orbit coupling a gap in r²SCAN+rVV10 is usually too narrow, so it needn't be nearer the real one than the gap without."], "structure": {"cell": {"a": 5.901, "c": 11.65}, "sites": [["Al", "8d", 0.297, 0.25, 0.125], ["Bi", "4a", 0, 0, 0], ["P", "4b", 0, 0, 0.5]], "relaxed_in": "r²SCAN+rVV10", "starting_structure": "a calculated one from the Alexandria database"}, "values": {"sites": {"Al": {"Vzz_1e21_V_per_m2": -1.02, "asymmetry": 0.56, "isotope": "27Al", "quadrupole_coupling_size_MHz": 3.6, "highest_NQR_line_MHz": 1.02}, "Bi": {"Vzz_1e21_V_per_m2": -3.47, "asymmetry": 0.0, "Vzz_axis": "along c", "isotope": "209Bi", "quadrupole_coupling_size_MHz": 35.4, "highest_NQR_line_MHz": 5.91}, "P": {"Vzz_1e21_V_per_m2": 0.76, "asymmetry": 0.0}}}, "ground_state": {"method": "r²SCAN+rVV10", "program": "dft", "energy_above_hull_meV_per_atom": 66, "magnetic_order": "none"}, "notes_on_the_results": {"notes": ["By Löwdin's projections, Bi's p orbital along the axis of Vzz holds 1.20 electrons, and the two across it 1.18 each on average. These counts move charge from anions to cations, so they compare only between sites with like neighbours, and to about 0.03 electron. In our tests an imbalance of under 0.2 electron followed the gradient poorly."]}, "run_times": {"this_property": ["r²SCAN+rVV10 single point with electric field gradients (8 atoms, 200 k-points, 800 eV cutoff): 37 s on 4 vCPUs (AMD EPYC).", "r²SCAN+rVV10 single point (8 atoms, 200 k-points): 19 s on 4 vCPUs (AMD EPYC).", "Together these used 3.7 vCPU-minutes."]}}